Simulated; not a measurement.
{"formula": "Ba5Ca", "space_group": "P4/mmm", "property": "Bader charges", "method": {"name": "r²SCAN, with Bader's analysis of the density", "program": "our DFT code", "known_error": "In our tests on over 100 crystals, our DFT code's and VASP's mean charges of an element differed by 0.01 e in the median, and by about 0.3 e at most, in perchlorates, where our DFT code's match a calculation with all the electrons."}, "notes": ["Sites are numbered by element in the order of the structure's list, and are given only where an element's atoms differ by 0.05 e or more.", "A Bader charge is not an oxidation state: in a salt it's usually smaller, and in an alloy it also counts how the atoms share the space.", "Our own script averages the atoms' charges, and gives any maximum of the density on a bond between two like atoms of a non-metal or metalloid to those atoms."], "caution": "Some of these results are doubtful; see the notes after them.", "structure": {"cell": {"a": 4.945, "c": 15.502}, "sites": [["Ba", "1a", 0, 0, 0], ["Ba", "2g", 0, 0, 0.3498], ["Ba", "2h", 0.5, 0.5, 0.1743], ["Ca", "1d", 0.5, 0.5, 0.5]], "relaxed_in": "r²SCAN", "starting_structure": "a calculated one from the Alexandria database"}, "values": {"mean_charges_e": null}, "ground_state": {"method": "r²SCAN", "program": "our DFT code", "energy_above_hull_meV_per_atom": 0, "magnetic_order": "ferromagnetic", "kind_of_order_is_decided_in_this_method": false}, "notes_on_the_results": {"notes": ["A run for this analysis departs from the ground state's: the energy differs by over 25 meV per atom and a moment differs by 0.29 μB. So one of the two isn't converged, or they are in different states. For that reason its figures, which follow, don't count as the crystal's values.", "Bader charges, in e, as each element's mean: Ba +0.18 and Ca −0.92.", "Where an element's atoms differ, their charges by site are: Ba1 −0.06, Ba2 +0.48 and Ba3 +0.02.", "The atoms' regions have mean volumes, in Å³, of: Ba 61.1 and Ca 73.7.", "The remaining notes are on the crystal's structure and ground state.", "DFT often gives a metal weak moments that the real one lacks, so this one's may not be real."]}, "run_times": {"this_property": ["Our DFT code, r²SCAN single point with Bader charges, 2 runs (6 atoms, 256 k-points, spin-polarised): 1.7 to 3.1 min each on 4 vCPUs (AMD EPYC)."]}}